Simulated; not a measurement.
{"formula": "La4N2Se3", "space_group": "C2/c", "property": "electric field gradients and quadrupole couplings", "method": {"name": "r²SCAN+rVV10", "program": "dft", "known_error": "In our tests on 74 crystals, 83 quadrupole couplings of various elements lay typically 10% from the measured ones, and within 25% four times in five, though small ones can be far off."}, "notes": ["The gradients are for atoms at rest. Vzz is the tensor's principal value of largest size. A coupling is the size of eQVzz/h, for the isotope's tabulated quadrupole moment Q (Stone, IAEA, INDC(NDS)-0833, 2021). A site's number counts its element's sites in the structure's order.", "The remaining notes are on the crystal's structure and ground state.", "The gap in r²SCAN+rVV10 is typically 20 to 30% too narrow, by our tests."], "structure": {"cell": {"a": 13.347, "b": 10.342, "c": 6.57, "beta": 89.96}, "sites": [["La", "8f", 0.1255, 0.1816, 0.0295], ["La", "8f", 0.1647, 0.422, 0.5741], ["N", "8f", 0.2058, 0.3745, 0.9164], ["Se", "4e", 0, 0.4031, 0.25], ["Se", "8f", 0.1162, 0.1308, 0.5356]], "relaxed_in": "r²SCAN+rVV10", "starting_structure": "a calculated one from the Materials Project"}, "values": {"sites": {"La1": {"Vzz_1e21_V_per_m2": 16.2, "asymmetry": 0.54, "isotope": "139La", "quadrupole_coupling_size_MHz": 80.8, "highest_NQR_line_MHz": 16.8}, "La2": {"Vzz_1e21_V_per_m2": -20.2, "asymmetry": 0.38, "isotope": "139La", "quadrupole_coupling_size_MHz": 100, "highest_NQR_line_MHz": 21.2}, "N": {"Vzz_1e21_V_per_m2": 0.72, "asymmetry": 0.63, "Vzz_axis": "at 75° to its shortest bond (to La)", "isotope": "14N", "quadrupole_coupling_size_MHz": 0.358, "highest_NQR_line_MHz": 0.324}, "Se1": {"Vzz_1e21_V_per_m2": -3.33, "asymmetry": 0.72}, "Se2": {"Vzz_1e21_V_per_m2": 4.86, "asymmetry": 0.44}}}, "ground_state": {"method": "r²SCAN+rVV10", "program": "dft", "energy_above_hull_meV_per_atom": 0, "magnetic_order": "none"}, "notes_on_the_results": {"notes": ["By Löwdin's projections, N's p orbital along the axis of Vzz holds 1.36 electrons, and the two across it 1.37 each on average. These counts move charge from anions to cations, so they compare only between sites with like neighbours, and to about 0.03 electron. In our tests an imbalance of under 0.2 electron followed the gradient poorly."]}, "run_times": {"this_property": ["r²SCAN+rVV10 single point with electric field gradients (18 atoms, 90 k-points): 15 s on 16 vCPUs (AMD EPYC).", "r²SCAN+rVV10 single point (18 atoms, 90 k-points): 27 s on 16 vCPUs (Intel Xeon).", "Together these used 11 vCPU-minutes."]}}